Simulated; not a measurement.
{"formula": "CrRhPd6", "space_group": "P4/mmm", "property": "relaxed structure and formation energy", "method": {"name": "r²SCAN", "program": "dft", "known_error": "On magnetic metals in our tests, it missed measured formation enthalpies by 0.08 eV per atom and volumes by 2% on average. Its competing phases and elements may have used any of our builds. Put on one zero, their energies agreed within 0.13 meV per atom in nine of ten, but about one magnetic run in fifty ended in another state."}, "notes": ["A learned potential took the relaxation's first steps, and DFT finished it. No distortion of lower symmetry was looked for, except any that an order of spins or orbitals brings, so the crystal may be unstable against one.", "The hull is built from a list of measured and predicted phases of these elements, in the same method. Most of those were relaxed by a learned potential and then loosely by DFT, which in a few left the potential's cell as it was.", "In our tests the cohesive energies of 22 transition metals missed by 0.4 eV per atom on average, and a compound carries its elements' errors in proportion.", "The states at the Fermi level are averaged over about 0.1 eV.", "A label such as Pd1 counts that element's sites, in the structure's order.", "Our list of phases has no other structure of this formula, so none was compared.", "r²SCAN puts the magnetic metals Cr, Fe and Co too low in energy beside many of their compounds, so one that has been made can seem unstable, most of all where that element is among its competing phases. In our tests, the formation energies of CoSb, Co₂P, Zr₂Co, HfCo₂, FeGe, FeSi and Cr₃Si lay about 0.1 to 0.2 eV per atom above measured ones, but those of Pt's alloys with Cr or Fe (CrPt₃, FePt, FePt₃ and Fe₃Pt) lay about as far below.", "The calculation leaves out spin–orbit coupling, which is strong on Rh, and can change or remove the moments, and with them the order and any gap.", "r²SCAN can give a metal moments that are too large, or that the real one lacks, and can choose the wrong order."], "structure": {"cell": {"a": 5.492, "c": 3.913}, "sites": [["Cr", "1a", 0, 0, 0], ["Rh", "1c", 0.5, 0.5, 0], ["Pd", "2f", 0, 0.5, 0], ["Pd", "4k", 0.2501, 0.2501, 0.5]], "relaxed_in": "r²SCAN", "before_relaxation": {"source": "a calculated one from the Alexandria database", "space_group": "P4/mmm", "cell": {"a": 5.543, "c": 3.924}, "sites": [["Cr", "1a", 0, 0, 0], ["Rh", "1c", 0.5, 0.5, 0], ["Pd", "2f", 0, 0.5, 0], ["Pd", "4k", 0.2486, 0.2486, 0.5]]}}, "values": {"formation_energy_eV_per_atom": -0.032, "energy_above_hull_meV_per_atom": 53, "cohesive_energy_eV_per_atom": 4.22, "band_gap_eV": 0.0, "states_at_fermi_level_per_eV_per_atom": 1.07, "unenhanced_sommerfeld_coefficient_mJ_per_K2_per_mol_of_atoms": 2.52, "density_g_per_cm3": 11.16, "volume_Å3_per_atom": 14.76, "magnetic_order": "ferrimagnetic", "kind_of_order_is_decided_in_this_method": true, "net_moment_μB_per_formula_unit": 1.14, "dimensions_of_bonding": 3, "is_polar": false, "nearest_neighbours_Å": {"Cr–Pd": 2.75, "Pd–Pd": 2.75, "Rh–Pd": 2.75}, "neighbours": {"Cr": "12 Pd (4 at 2.75 and 8 at 2.76 Å) [cuboctahedron]", "Rh": "12 Pd (4 at 2.75 and 8 at 2.76 Å) [cuboctahedron]", "Pd1": "2 Cr at 2.75 Å, 2 Rh at 2.75 Å and 8 Pd at 2.76 Å [cuboctahedron]", "Pd2": "8 Pd (4 at 2.75 and 4 at 2.76 Å), 2 Rh at 2.76 Å and 2 Cr at 2.76 Å [cuboctahedron]"}, "shortest_distances_of_other_pairs_Å": {"Cr–Rh": 3.88, "Cr–Cr": 3.91, "Rh–Rh": 3.91}, "lowest_mixture_of_other_formulas": [{"formula": "CrPd8", "space_group": "I4/mmm", "share_of_atoms": 0.844, "formation_energy_eV_per_atom": -0.078, "structure_is_from": "OQMD"}, {"formula": "CrRh3", "space_group": "Pm-3m", "share_of_atoms": 0.125, "formation_energy_eV_per_atom": -0.155, "structure_is_from": "the Materials Project"}, {"formula": "Rh", "share_of_atoms": 0.031}], "energy_above_that_mixture_meV_per_atom": 53}, "notes_on_the_results": {"notes": ["The formation energy is relative to antiferromagnetic bcc Cr, fcc Rh and fcc Pd (ferromagnetic in r²SCAN, unlike the real metal; the moments lower that metal by about 10 meV per Pd atom)."]}, "run_times": {"relaxation_and_ground_state": ["The learned potential PET-OMat, first guess at the structure, which DFT may not use (8 atoms): 9 s on 4 vCPUs (AMD EPYC).", "r²SCAN single point, 2 runs (8 atoms, spin-polarised): 29 s (72 k-points) and 5.0 min (300 k-points, light settings) on 4 vCPUs (Intel Xeon).", "r²SCAN relaxation (8 atoms, 320 k-points, spin-polarised, 6 steps): 2.6 min on 16 vCPUs (Intel Xeon).", "r²SCAN single point, 8 runs (spin-polarised): from 18 s (8 atoms, 300 k-points, light settings) to 58 s (16 atoms, 192 k-points, light settings) on 4 vCPUs (Intel Xeon), summing to 4.3 min.", "r²SCAN single point, 4 runs (spin-polarised): from 20 s (16 atoms, 192 k-points, light settings) to 46 s (32 atoms, 100 k-points, light settings) on 16 vCPUs (Intel Xeon), summing to 1.9 min.", "r²SCAN relaxation, 2 runs (spin-polarised): 22 s (8 atoms, 784 k-points, 4 steps) and 27 s (16 atoms, 150 k-points, 5 steps) on 16 vCPUs (Intel Xeon).", "r²SCAN single point with band energies (8 atoms, 784 k-points, bands at 194 k-points, spin-polarised): 17 s on 16 vCPUs (Intel Xeon).", "Together these used 2.2 vCPU-hours."]}}